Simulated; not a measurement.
{"material": "amorphous Al₀.₅Zr₀.₅O₁.₂₇N₀.₃₂ on monolayer MoSe₂", "family": "amorphous insulators on monolayer channels", "design": {"channel": "MoSe2", "host": "Zr", "guest": "Al", "share": 0.5, "nitrogen": 0.2}, "what": "one periodic stack of amorphous Al₀.₅Zr₀.₅O₁.₂₇N₀.₃₂ and monolayer MoSe₂, with two interfaces", "formula": "Al26Mo12Zr26H8N18O68Se24", "method": "A stack is periodic, with one perfect trigonal prismatic sheet of 12 formula units between the two faces of a film of the insulator. The film was melted and quenched alone by the learned potential PET-MAD, with every mass set to 25 u, and four hydrogens on each face, which extra anions balance (two H₂O in an oxide). Restraints kept it within 21 Å, the anions apart, and each hydrogen on an anion near its face. That potential, with D3's dispersion, laid the sheet on the film and set the stack's height. Then r²SCAN+rVV10 relaxed its atoms for up to about eight steps at Γ, and r²SCAN at one other k-point lined up the sheet and the film's middle by the potentials at their atoms. The insulator's edges are medians over 6 cells of the glass alone, which PET-MAD quenched and r²SCAN relaxed. They are from PBE0 with 1/ε∞ of exact exchange, in one snapshot of PET-MAD's zero-point and 300 K vibrations. The sheet is cut from the 2H crystal, as r²SCAN+rVV10 relaxes that. Its edges are the free sheet's in HSE06, each moved as spin–orbit coupling moves r²SCAN's. The code is our DFT code, but for the crystal, the spin–orbit shifts and the glass's ε∞, which are VASP's.", "check_against_measurements": {"summary": "This method failed its check, against 20 barriers for holes by photoemission on MoS₂ and WS₂ of one or more layers. A change of insulator was 1.31 eV off (root mean square), where 0.5 was allowed and predicting no change gives 1.28. The values were 1.0 eV off, and the worst, one each of TiO₂ and ZnO, 2.5 eV. Three changes of channel on silica were 0.95 eV off, against 0.57. Six conduction edges by internal photoemission were from 0.4 eV too low to 1.4 eV too high. These figures are from before hydrogen was tethered to the anions in the melt. The channel's gap, which the barrier for electrons subtracts, is unchecked, as are the density, the permittivity and the bonds.", "properties": {}}, "caveats": ["The barriers rest on the dipoles of the film's faces, which the potential and the assumed amount of hydrogen set, and the standard errors leave that out. The potential feels no long-range field, and nothing keeps a film unpolarised. So a stack's barriers are for the film's middle, between faces whose own can differ by 2 eV. An insulator that is grown on a sheet may meet it quite differently, and its screening of the sheet's gap isn't included.", "A stack has a gap if r²SCAN gives it over 0.3 eV at its one k-point. The others are averaged in, and the mean is unsound if they are the majority.", "By our own rule, a cell is partly crystallised if its cations' strongest Bragg peak is over half a perfect crystal's. Glassy ones have 0.15 to 0.4 of it, and some lie between.", "The hybrid's gaps of these glasses can miss those of real films by about 2 eV either way. Silica's is 9.9 eV against a measured 8.9 (Afanas'ev and Stesmans, 2000).", "The quick quench leaves defects in some films, such as molecules of water, or silicon with under four anions."], "this_stack": {"electron_barrier_ev": 1.55, "hole_barrier_ev": 1.573, "r2scan_gap_at_one_k_point_ev": 1.353}, "mean_of_all_stacks": {"electron_barrier_ev": 1.454, "hole_barrier_ev": 1.669, "percent_with_a_gap": 100.0}, "partly_crystallised": false, "strongest_bragg_peak_of_the_cations": 0.233, "closest_pair_across_without_hydrogen": {"atoms": "Se–N", "angstrom": 3.04}, "hydrogens_on_no_anion": 0, "oxygens_with_two_or_more_hydrogens": 0, "quench_ps": 13.8, "structure_from_learned_potential": {"lattice_angstrom": [[11.46, 0.0, 0.0], [-5.73, 9.924, 0.0], [0.0, 0.0, 26.592]], "sites_fractional": [["Mo", 0.1686, 0.6563, 0.0646], ["Se", 0.8333, 0.3229, 0.0019], ["Se", 0.8351, 0.3219, 0.1268], ["Mo", 0.3336, 0.9893, 0.0642], ["Se", 0.0, 0.6555, 0.0037], ["Se", 0.0017, 0.6564, 0.1268], ["Mo", 0.1674, 0.1553, 0.0631], ["Se", 0.834, 0.8222, 0.0019], ["Se", 0.8324, 0.821, 0.1261], ["Mo", 0.3343, 0.4911, 0.0635], ["Se", 0.0001, 0.1559, 0.0012], ["Se", 0.0016, 0.1568, 0.1245], ["Mo", 0.5011, 0.8233, 0.0642], ["Se", 0.1675, 0.4904, 0.0014], ["Se", 0.167, 0.4888, 0.1263], ["Mo", 0.5015, 0.322, 0.0638], ["Se", 0.1669, 0.988, 0.0015], ["Se", 0.1672, 0.9907, 0.1264], ["Mo", 0.6665, 0.6561, 0.0641], ["Se", 0.3353, 0.3235, 0.0013], ["Se", 0.3346, 0.3235, 0.1244], ["Mo", 0.8334, 0.9883, 0.0639], ["Se", 0.5013, 0.6575, 0.0016], ["Se", 0.5, 0.6562, 0.1262], ["Mo", 0.6673, 0.1558, 0.0642], ["Se", 0.334, 0.8229, 0.002], ["Se", 0.3344, 0.8234, 0.1266], ["Mo", 0.8338, 0.4881, 0.0652], ["Se", 0.5003, 0.1548, 0.0018], ["Se", 0.5006, 0.1562, 0.1264], ["Mo", 0.0007, 0.8235, 0.0647], ["Se", 0.669, 0.4904, 0.0029], ["Se", 0.6665, 0.4887, 0.1267], ["Mo", 0.001, 0.3237, 0.0636], ["Se", 0.6674, 0.9896, 0.0018], ["Se", 0.6679, 0.9897, 0.1263], ["O", 0.6269, 0.3309, 0.2948], ["O", 0.5573, 0.8856, 0.7881], ["N", 0.918, 0.6974, 0.5189], ["Al", 0.2821, 0.8548, 0.5324], ["O", 0.9951, 0.8106, 0.7215], ["Al", 0.7595, 0.7008, 0.5246], ["O", 0.8705, 0.155, 0.3666], ["Al", 0.2835, 0.2359, 0.3032], ["Zr", 0.4219, 0.309, 0.6378], ["O", 0.1625, 0.2308, 0.5131], ["O", 0.5774, 0.2941, 0.4914], ["Zr", 0.5104, 0.2434, 0.3531], ["O", 0.5245, 0.6809, 0.6463], ["O", 0.082, 0.3863, 0.5891], ["O", 0.5022, 0.0562, 0.8722], ["N", 0.6445, 0.4477, 0.4019], ["N", 0.0276, 0.8378, 0.2949], ["N", 0.4019, 0.4573, 0.4566], ["O", 0.1038, 0.1753, 0.313], ["Zr", 0.8081, 0.9885, 0.61], ["O", 0.4407, 0.0315, 0.5368], ["Zr", 0.3254, 0.2328, 0.7608], ["O", 0.0134, 0.0258, 0.6307], ["O", 0.7573, 0.3938, 0.7919], ["O", 0.0534, 0.6128, 0.604], ["Zr", 0.7083, 0.6537, 0.6478], ["O", 0.9108, 0.2625, 0.7907], ["O", 0.8857, 0.1851, 0.6331], ["O", 0.2321, 0.5529, 0.6547], ["N", 0.5987, 0.1554, 0.4074], ["N", 0.9325, 0.9875, 0.2262], ["N", 0.1793, 0.8912, 0.5836], ["Zr", 0.4369, 0.0972, 0.4623], ["Al", 0.9999, 0.6658, 0.2845], ["O", 0.5241, 0.3918, 0.79], ["O", 0.8568, 0.6155, 0.2412], ["Al", 0.9678, 0.8364, 0.4671], ["O", 0.5898, 0.1173, 0.7838], ["O", 0.4689, 0.2382, 0.7012], ["Al", 0.0184, 0.7383, 0.5758], ["O", 0.4295, 0.9871, 0.6404], ["O", 0.5414, 0.7593, 0.4949], ["O", 0.7516, 0.2335, 0.7158], ["O", 0.337, 0.6559, 0.4181], ["Zr", 0.573, 0.259, 0.8304], ["O", 0.1947, 0.262, 0.7983], ["O", 0.3774, 0.136, 0.8095], ["Al", 0.5436, 0.0473, 0.5873], ["Zr", 0.8554, 0.8049, 0.2651], ["O", 0.8556, 0.6824, 0.8137], ["Zr", 0.7911, 0.8489, 0.3905], ["O", 0.8063, 0.9393, 0.7621], ["O", 0.3194, 0.88, 0.4658], ["O", 0.1187, 0.6249, 0.2668], ["Zr", 0.1452, 0.9476, 0.3533], ["O", 0.7747, 0.5297, 0.6975], ["Al", 0.8051, 0.2724, 0.6512], ["Zr", 0.9778, 0.6257, 0.6747], ["O", 0.7895, 0.8741, 0.3201], ["Zr", 0.0562, 0.6978, 0.8187], ["Al", 0.0489, 0.1588, 0.2483], ["Zr", 0.9734, 0.9746, 0.7051], ["O", 0.2598, 0.7237, 0.8026], ["O", 0.1858, 0.0589, 0.7227], ["Zr", 0.2219, 0.6308, 0.7352], ["O", 0.6733, 0.6033, 0.3029], ["O", 0.0545, 0.647, 0.8866], ["O", 0.327, 0.5352, 0.5549], ["O", 0.0048, 0.275, 0.229], ["N", 0.3359, 0.1798, 0.4297], ["Zr", 0.0953, 0.3365, 0.6617], ["O", 0.1278, 0.4256, 0.7371], ["Al", 0.4727, 0.643, 0.4417], ["Zr", 0.6056, 0.8016, 0.7258], ["N", 0.7994, 0.166, 0.4729], ["O", 0.1401, 0.6713, 0.5102], ["Al", 0.2709, 0.8404, 0.6293], ["Al", 0.7315, 0.1028, 0.4042], ["O", 0.8115, 0.8422, 0.4807], ["Al", 0.1507, 0.1208, 0.4527], ["N", 0.3001, 0.3625, 0.6757], ["Al", 0.194, 0.5733, 0.5859], ["Al", 0.5544, 0.4321, 0.4663], ["Zr", 0.7518, 0.3236, 0.4595], ["N", 0.0132, 0.9981, 0.4012], ["N", 0.1849, 0.7613, 0.6908], ["O", 0.1697, 0.7989, 0.3802], ["N", 0.3325, 0.7614, 0.5821], ["O", 0.6184, 0.3484, 0.8941], ["Zr", 0.7252, 0.9629, 0.4974], ["Zr", 0.4051, 0.9377, 0.8077], ["N", 0.3203, 0.1047, 0.3236], ["Zr", 0.5359, 0.1049, 0.6985], ["Zr", 0.7439, 0.0768, 0.7654], ["O", 0.7215, 0.7688, 0.5792], ["Zr", 0.1383, 0.0565, 0.5633], ["O", 0.8778, 0.3953, 0.5278], ["O", 0.9038, 0.0594, 0.5433], ["O", 0.5944, 0.6702, 0.3947], ["Al", 0.1823, 0.9011, 0.7321], ["N", 0.9232, 0.5089, 0.4368], ["N", 0.6346, 0.9555, 0.5717], ["Zr", 0.9746, 0.2793, 0.5217], ["O", 0.1496, 0.2585, 0.4124], ["N", 0.4066, 0.3773, 0.3434], ["Zr", 0.7066, 0.5336, 0.7657], ["O", 0.6464, 0.6468, 0.7272], ["O", 0.4057, 0.6457, 0.7311], ["O", 0.0052, 0.5637, 0.7589], ["O", 0.7791, 0.8612, 0.672], ["Al", 0.9606, 0.564, 0.5021], ["O", 0.6434, 0.9873, 0.6984], ["O", 0.8838, 0.7322, 0.4112], ["Al", 0.0181, 0.1516, 0.3709], ["O", 0.5787, 0.4794, 0.6196], ["Zr", 0.1967, 0.6939, 0.4324], ["Al", 0.0672, 0.2767, 0.7716], ["O", 0.1206, 0.4239, 0.4858], ["O", 0.2351, 0.2315, 0.2381], ["O", 0.1746, 0.8858, 0.8018], ["O", 0.8798, 0.553, 0.3306], ["Al", 0.2656, 0.4131, 0.5033], ["O", 0.6837, 0.9349, 0.4202], ["O", 0.625, 0.5524, 0.5118], ["O", 0.0076, 0.1702, 0.7178], ["Al", 0.7414, 0.5003, 0.2864], ["Al", 0.325, 0.3337, 0.4055], ["O", 0.3685, 0.9663, 0.7369], ["O", 0.9003, 0.7085, 0.6259], ["Al", 0.8809, 0.3817, 0.7518], ["N", 0.1166, 0.9778, 0.4943], ["O", 0.3237, 0.192, 0.5832], ["Al", 0.5714, 0.5315, 0.3567], ["O", 0.9429, 0.4216, 0.6778], ["Al", 0.8361, 0.5639, 0.3939], ["Al", 0.3785, 0.5473, 0.6746], ["O", 0.6445, 0.1997, 0.6248], ["Zr", 0.4932, 0.7284, 0.5688], ["H", 0.0393, 0.3614, 0.2449], ["H", 0.2122, 0.6846, 0.2734], ["H", 0.2855, 0.2572, 0.2071], ["H", 0.8553, 0.9934, 0.2095], ["H", 0.866, 0.7698, 0.8061], ["H", 0.0486, 0.6399, 0.9229], ["H", 0.4739, 0.0523, 0.9067], ["H", 0.6401, 0.3942, 0.9261]]}, "structure_after_r2scan": {"lattice_angstrom": [[11.46, 0.0, 0.0], [-5.73, 9.924, 0.0], [0.0, 0.0, 26.592]], "sites_fractional": [["Mo", 0.2049, 0.6346, 0.0669], ["Se", 0.87, 0.302, 0.0034], ["Se", 0.871, 0.3011, 0.129], ["Mo", 0.3694, 0.9675, 0.0665], ["Se", 0.0377, 0.6348, 0.0059], ["Se", 0.0374, 0.634, 0.1298], ["Mo", 0.2033, 0.1339, 0.0655], ["Se", 0.8707, 0.8009, 0.0039], ["Se", 0.8684, 0.7999, 0.1292], ["Mo", 0.3697, 0.4686, 0.0658], ["Se", 0.0364, 0.1344, 0.0032], ["Se", 0.0379, 0.1361, 0.1273], ["Mo", 0.5371, 0.8017, 0.0662], ["Se", 0.2039, 0.4693, 0.0033], ["Se", 0.2031, 0.4667, 0.1291], ["Mo", 0.5373, 0.3007, 0.0657], ["Se", 0.2024, 0.9661, 0.0037], ["Se", 0.2032, 0.9689, 0.1294], ["Mo", 0.7031, 0.6343, 0.0662], ["Se", 0.3704, 0.3016, 0.0032], ["Se", 0.3713, 0.3017, 0.1272], ["Mo", 0.8704, 0.9675, 0.0662], ["Se", 0.537, 0.6353, 0.0036], ["Se", 0.5363, 0.6345, 0.1287], ["Mo", 0.7041, 0.1352, 0.066], ["Se", 0.3701, 0.8013, 0.004], ["Se", 0.3709, 0.8018, 0.1293], ["Mo", 0.8702, 0.4672, 0.0669], ["Se", 0.5361, 0.1331, 0.0036], ["Se", 0.5373, 0.1348, 0.1286], ["Mo", 0.0365, 0.8015, 0.0672], ["Se", 0.7054, 0.469, 0.0047], ["Se", 0.7026, 0.4668, 0.129], ["Mo", 0.0372, 0.3025, 0.0655], ["Se", 0.7039, 0.9681, 0.0037], ["Se", 0.7038, 0.9687, 0.1285], ["O", 0.6222, 0.3296, 0.2949], ["O", 0.5483, 0.8963, 0.7859], ["N", 0.9136, 0.7065, 0.5182], ["Al", 0.2794, 0.8733, 0.5351], ["O", 0.9865, 0.8211, 0.7215], ["Al", 0.7527, 0.7078, 0.5237], ["O", 0.861, 0.1496, 0.3659], ["Al", 0.2762, 0.2326, 0.3029], ["Zr", 0.4128, 0.3193, 0.6363], ["O", 0.1513, 0.2392, 0.5131], ["O", 0.5652, 0.2963, 0.4902], ["Zr", 0.5046, 0.2442, 0.3528], ["O", 0.5151, 0.6926, 0.6454], ["O", 0.0739, 0.4003, 0.5863], ["O", 0.4982, 0.0666, 0.87], ["N", 0.6354, 0.4486, 0.4012], ["N", 0.0218, 0.8353, 0.2965], ["N", 0.394, 0.4612, 0.4552], ["O", 0.0959, 0.1679, 0.3126], ["Zr", 0.7981, 0.9991, 0.6098], ["O", 0.4342, 0.0429, 0.5367], ["Zr", 0.3166, 0.243, 0.7604], ["O", 0.0032, 0.0341, 0.6304], ["O", 0.7475, 0.4039, 0.7906], ["O", 0.041, 0.6244, 0.605], ["Zr", 0.6993, 0.6654, 0.6471], ["O", 0.9012, 0.2726, 0.7893], ["O", 0.8779, 0.1972, 0.6311], ["O", 0.2222, 0.5639, 0.6538], ["N", 0.5884, 0.1561, 0.4077], ["N", 0.927, 0.9817, 0.2252], ["N", 0.1718, 0.902, 0.5843], ["Zr", 0.4263, 0.0998, 0.4614], ["Al", 0.9962, 0.6636, 0.2864], ["O", 0.5133, 0.3995, 0.7884], ["O", 0.8551, 0.6133, 0.2423], ["Al", 0.9604, 0.8459, 0.464], ["O", 0.5802, 0.1271, 0.7812], ["O", 0.4576, 0.2478, 0.6999], ["Al", 0.0095, 0.7505, 0.5761], ["O", 0.4221, 0.9972, 0.6401], ["O", 0.5346, 0.7636, 0.4941], ["O", 0.7429, 0.245, 0.7141], ["O", 0.3265, 0.6602, 0.4196], ["Zr", 0.5643, 0.2669, 0.829], ["O", 0.1843, 0.2705, 0.7967], ["O", 0.3687, 0.1447, 0.8087], ["Al", 0.5371, 0.0579, 0.5871], ["Zr", 0.8504, 0.8006, 0.2657], ["O", 0.8463, 0.6923, 0.8127], ["Zr", 0.779, 0.8503, 0.3892], ["O", 0.7979, 0.9499, 0.7613], ["O", 0.2983, 0.8779, 0.4689], ["O", 0.1156, 0.6251, 0.267], ["Zr", 0.1382, 0.9472, 0.3542], ["O", 0.765, 0.5404, 0.6971], ["Al", 0.7976, 0.2849, 0.6495], ["Zr", 0.9685, 0.6377, 0.6746], ["O", 0.7808, 0.8724, 0.3186], ["Zr", 0.0458, 0.7057, 0.8181], ["Al", 0.0431, 0.1525, 0.2476], ["Zr", 0.9647, 0.9854, 0.7047], ["O", 0.2503, 0.733, 0.8017], ["O", 0.1762, 0.069, 0.7228], ["Zr", 0.2126, 0.6385, 0.7344], ["O", 0.6688, 0.6016, 0.3028], ["O", 0.0339, 0.6398, 0.8845], ["O", 0.3165, 0.5475, 0.5503], ["O", 0.9951, 0.2655, 0.2282], ["N", 0.3265, 0.1827, 0.4297], ["Zr", 0.0878, 0.3512, 0.6592], ["O", 0.1192, 0.4351, 0.7362], ["Al", 0.4645, 0.6474, 0.4408], ["Zr", 0.5951, 0.8115, 0.7249], ["N", 0.7924, 0.1702, 0.4714], ["O", 0.1253, 0.6518, 0.5159], ["Al", 0.2628, 0.8491, 0.6305], ["Al", 0.7235, 0.1056, 0.4037], ["O", 0.8032, 0.8478, 0.4797], ["Al", 0.1427, 0.1248, 0.4521], ["N", 0.2902, 0.3732, 0.6736], ["Al", 0.1777, 0.588, 0.5768], ["Al", 0.5466, 0.4362, 0.4653], ["Zr", 0.7413, 0.3265, 0.46], ["N", 0.0041, 0.9965, 0.4022], ["N", 0.1766, 0.772, 0.6916], ["O", 0.1515, 0.7936, 0.3844], ["N", 0.3247, 0.7735, 0.5819], ["O", 0.6027, 0.3579, 0.8925], ["Zr", 0.7166, 0.9667, 0.4967], ["Zr", 0.3944, 0.9468, 0.8065], ["N", 0.3141, 0.1031, 0.3246], ["Zr", 0.5279, 0.1174, 0.6976], ["Zr", 0.736, 0.087, 0.7635], ["O", 0.7124, 0.7763, 0.578], ["Zr", 0.1272, 0.0658, 0.5628], ["O", 0.8612, 0.3933, 0.5285], ["O", 0.8946, 0.0661, 0.5428], ["O", 0.5831, 0.6717, 0.3928], ["Al", 0.1729, 0.9114, 0.7322], ["N", 0.9124, 0.5127, 0.4389], ["N", 0.6256, 0.9638, 0.5708], ["Zr", 0.9675, 0.2839, 0.5201], ["O", 0.1416, 0.2592, 0.4108], ["N", 0.3987, 0.3765, 0.3422], ["Zr", 0.6954, 0.5438, 0.765], ["O", 0.6364, 0.657, 0.7265], ["O", 0.3963, 0.6547, 0.7302], ["O", 0.9955, 0.5726, 0.7586], ["O", 0.7694, 0.8718, 0.6714], ["Al", 0.9445, 0.5638, 0.5049], ["O", 0.6353, 0.9982, 0.6967], ["O", 0.8692, 0.733, 0.4106], ["Al", 0.0098, 0.149, 0.3702], ["O", 0.5686, 0.4917, 0.619], ["Zr", 0.1806, 0.6873, 0.4366], ["Al", 0.0571, 0.2858, 0.7699], ["O", 0.1092, 0.4265, 0.4815], ["O", 0.2289, 0.2277, 0.2378], ["O", 0.1654, 0.8942, 0.8016], ["O", 0.8743, 0.5514, 0.332], ["Al", 0.2557, 0.4199, 0.5008], ["O", 0.6722, 0.9368, 0.4196], ["O", 0.6222, 0.5573, 0.5099], ["O", 0.9966, 0.1807, 0.7158], ["Al", 0.7378, 0.4986, 0.2871], ["Al", 0.317, 0.3358, 0.4042], ["O", 0.3593, 0.9786, 0.7362], ["O", 0.8919, 0.7224, 0.626], ["Al", 0.8704, 0.3913, 0.751], ["N", 0.1056, 0.9849, 0.4951], ["O", 0.3135, 0.2029, 0.5819], ["Al", 0.5633, 0.5316, 0.3558], ["O", 0.934, 0.4332, 0.6771], ["Al", 0.8274, 0.5667, 0.3945], ["Al", 0.3685, 0.5587, 0.6729], ["O", 0.6361, 0.2108, 0.6239], ["Zr", 0.4812, 0.7356, 0.5679], ["H", 0.0258, 0.3523, 0.2433], ["H", 0.2048, 0.6685, 0.2806], ["H", 0.2824, 0.2469, 0.2077], ["H", 0.8491, 0.9897, 0.2098], ["H", 0.855, 0.7797, 0.8063], ["H", 0.0413, 0.6347, 0.9205], ["H", 0.4795, 0.0632, 0.9055], ["H", 0.6436, 0.3958, 0.9246]]}, "definitions": "The barrier for holes is the channel's valence edge less the insulator's, and that for electrons is the insulator's conduction edge less the channel's. By our own rule, the glass's valence edge passes over one filled level for every 20 anions, which in oxides usually puts it 0.2 to 0.7 eV under the highest, and with nitrogen can put it further. Its conduction edge passes over up to as many empty levels that are spread over fewer than ten atoms.", "run_times": ["r²SCAN and HSE06 on the channel in our DFT code, 2 runs (3 to 12 atoms): 10 to 58 s each on 16 vCPUs (AMD EPYC).", "melt, quench and vibrations of the glass with PET-MAD, 6 runs (114 atoms): 2,313 to 2,635 s each on 4 vCPUs (AMD EPYC).", "r²SCAN relaxation of the glass in our DFT code, 6 runs (114 atoms): 119 to 658 s each on 16 vCPUs (AMD EPYC).", "levels of the glass in our DFT code, once with HSE06 and twice with dielectric-dependent PBE0, 6 runs (114 atoms): 182 to 425 s each on 16 vCPUs (AMD EPYC, Intel Xeon).", "melt and quench of the film with PET-MAD, 16 runs (146 atoms): 2,467 to 2,744 s each on 4 vCPUs (AMD EPYC).", "relaxation of the sheet on the film with PET-MAD and D3, 16 runs (182 atoms): 464 to 958 s each on 4 vCPUs (AMD EPYC).", "r²SCAN+rVV10 relaxation of the stack in our DFT code, 16 runs (182 atoms): 94 to 191 s each on 16 vCPUs (AMD EPYC, Intel Xeon)."]}